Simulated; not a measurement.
{"formula": "BaScHS2", "space_group": "P4/mmm", "property": "orbital make-up of the electronic states", "method": {"name": "r²SCAN, with Löwdin's projections of the states", "program": "our DFT code", "known_error": "In our tests on 61 crystals, our DFT code and VASP agreed within 0.05 eV on a centre and 1 point on a share nine times in ten, but another choice of orbitals often changes a share by 10 to 60% of itself, and typically moves a centre by 0.1 eV, or by 0.3 for an early metal's d and 0.7 for a metal's p."}, "notes": ["Our DFT code projects the states on free atoms' orbitals, made orthogonal by Löwdin's method, and our own script averages over energy, so counts and shares are approximate.", "A shell's centre is the mean energy of the middle 80% of its filled states, over all its element's atoms, and its marks are the means around their 10% and 90% points. Its count includes its share of the bonds, so a formally empty shell has one too.", "Energies are from the valence-band top, and states are counted down to −12 eV, or −17 for Ba 5p, Sc 3d and S 3p. A shell may have gaps between its marks, so its centre is a mean and needn't be a level. Weight in a distant band can pull a mark far out, and the centre too.", "The shares of the highest filled and the lowest empty state are means over any states that are degenerate with them. Those within 0.3 eV can differ, since a flatter band nearby can outweigh that state.", "The rest of the states lies in shells that aren't named, such as most elements' outer s, or in no orbital, as between the atoms. Most metals' empty p shells aren't projected on, so their neighbours' counts and shares take in part of that weight.", "The empty d shell of Ba is projected on for the shares, and not for the counts.", "The d shells of Ba and Sc are wide enough to take in part of the neighbours' states, so their weight in the filled states can be too high.", "These states are calculated without spin–orbit coupling, which would split Ba 5p.", "The remaining notes are on the crystal's structure and ground state.", "The gap in r²SCAN is typically 20 to 30% too narrow, by our tests."], "structure": {"cell": {"a": 5.074, "c": 4.132}, "sites": [["Ba", "1a", 0, 0, 0], ["Sc", "1d", 0.5, 0.5, 0.5], ["H", "1c", 0.5, 0.5, 0], ["S", "2e", 0, 0.5, 0.5]], "relaxed_in": "r²SCAN", "starting_structure": "a calculated one from the Alexandria database"}, "values": {"filled_shells": {"Ba 5p": {"electrons_per_atom": 6.0, "centre_eV": -12.09, "lower_mark_eV": -12.9, "upper_mark_eV": -11.0}, "Sc 3d": {"electrons_per_atom": 1.6, "centre_eV": null, "lower_mark_eV": null, "upper_mark_eV": -1.1}, "H 1s": {"electrons_per_atom": 1.4, "centre_eV": -2.44, "lower_mark_eV": -3.7, "upper_mark_eV": -0.7}, "S 3p": {"electrons_per_atom": 5.1, "centre_eV": -1.88, "lower_mark_eV": -3.2, "upper_mark_eV": -0.7}}, "shares_within_0.3_eV_of_the_valence_band_top_percent": {"S 3p": 80, "H 1s": 13, "Ba 5d": 4, "Sc 3d": 1, "the rest": 2}, "shares_within_0.3_eV_of_the_conduction_band_bottom_percent": {"Sc 3d": 78, "Ba 5d": 17, "S 3p": 2, "H 1s": 1, "the rest": 3}, "shares_of_the_highest_filled_state_percent": {"S 3p": 99, "the rest": 1}, "shares_of_the_lowest_empty_state_percent": {"Sc 3d": 76, "Ba 5d": 22, "the rest": 2}}, "ground_state": {"method": "r²SCAN", "program": "our DFT code", "energy_above_hull_meV_per_atom": 32, "magnetic_order": "none"}, "notes_on_the_results": {"notes": ["Part of Sc 3d lies far down, among the s bands, which pull its lower mark down to −7.5 eV, and can pull its centre too, which comes out at −2.29 eV, so neither is given as a value.", "The highest energy at which Ba 5p holds most of the states is −11.84 eV, with no empty range between that and the next filled states."]}, "run_times": {"this_property": ["Our DFT code, r²SCAN single point with density of states, 2 runs (5 atoms, 150 k-points, 1,694-point k-mesh for the density of states): 13 to 25 s each on 4 vCPUs (Intel Xeon).", "Of these, the runs added for the analysis of the shells (methods run: r²SCAN) used 52 vCPU-seconds.", "Of these, the runs added for the analysis of the band edges (methods run: r²SCAN) used 1.7 vCPU-minutes.", "A calculation may also rest on runs that weren't added for it."]}}